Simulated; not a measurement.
{"formula": "Cs2RhSe2", "space_group": "Immm", "property": "band gap", "method": {"name": "HSE06, without phonons or spin–orbit coupling", "program": "dft", "known_error": "In our one test on a magnet of a 4d or 5d metal HSE06's gap was about 2 eV wider than the measured one, and in 44 magnetic insulators of 3d metals it missed by 0.7 eV on average."}, "notes": ["The least direct gap is taken within one spin.", "HSE06's band edges were sought on its k-mesh, at points where the ground state's bands lie at or near their edges, and where its own levels pointed to a narrower gap. So a place that symmetry doesn't fix is usually taken from those bands, and is only rough.", "An atomic sphere holds only a third to three quarters of a 4d or 5d ion's spin.", "Coordinates of k are in the reciprocal axes of the conventional cell.", "The remaining notes are on the crystal's structure and ground state.", "r²SCAN+rVV10 can give a metal moments that are too large, or that the real one lacks, and can choose the wrong order."], "caution": "Some of these results are doubtful; see the notes after them.", "structure": {"cell": {"a": 3.818, "b": 7.807, "c": 10.576}, "sites": [["Cs", "4i", 0, 0, 0.3096], ["Rh", "2b", 0, 0.5, 0.5], ["Se", "4g", 0, 0.2027, 0]], "relaxed_in": "r²SCAN+rVV10", "starting_structure": "a calculated one from the Alexandria database"}, "values": {"band_gap_eV": 1.09, "gap_type": "between opposite spins", "valence_top_at": "Γ", "conduction_bottom_at": "near k = (0.36, 0.65, 0.04)", "least_direct_gap_eV": 1.15, "least_direct_gap_at": "near k = (0.34, 0.65, 0)", "sizes_of_the_largest_moments_within_atomic_spheres_μB": {"Rh": 0.73}}, "ground_state": {"method": "r²SCAN+rVV10", "program": "dft", "energy_above_hull_meV_per_atom": 41, "band_gap_eV": 0.0, "magnetic_order": "ferromagnetic", "kind_of_order_is_decided_in_this_method": false}, "notes_on_the_results": {"notes": ["The valence top is in the majority spin, and the conduction bottom in the other.", "HSE06's state is the lower of two that were found with the d or f orbitals filled differently, by 17 meV per atom.", "HSE06 can hold up moments and open a false gap in a compound of a 4d or 5d metal that is really a metal, as many ruthenates and molybdates are.", "The structure was relaxed as a metal's, since r²SCAN+rVV10 leaves it no gap.", "The remaining notes are on the crystal's structure and ground state.", "The magnetic order is undecided, since the lowest states are too close to rank with confidence.", "The ground state's bands, in r²SCAN+rVV10, touch or overlap only slightly, and that functional can close a real gap.", "The ground state leaves out spin–orbit coupling, which is strong on Rh, and can change or remove the moments, and with them the order and any gap."]}, "run_times": {"this_property": ["HSE06 single point with band energies (5 atoms, 128 k-points, bands at 6 k-points, spin-polarised): 7.7 min on 16 vCPUs (Intel Xeon).", "PBEsol+U single point, 2 runs (5 atoms, 24 k-points, spin-polarised): 13 to 14 s each on 4 vCPUs (Intel Xeon).", "PBEsol+U search for the lowest filling of the orbitals (5 atoms, 24 k-points, spin-polarised, light settings): 39 s on 4 vCPUs (Intel Xeon).", "PBEsol+U single point (5 atoms, 24 k-points, spin-polarised): 6 s on 4 vCPUs (Intel Xeon).", "HSE06 single point with band energies, 4 runs (5 atoms, 128 k-points, spin-polarised): from 34 s to 1.9 min (both of those: bands at 17 k-points) on 16 vCPUs, summing to 6.0 min.", "Together these used 3.7 vCPU-hours."]}}